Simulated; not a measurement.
{"formula": "Ga8SbAs7", "space_group": "F-43m", "property": "electric field gradients and quadrupole couplings", "method": {"name": "r²SCAN", "program": "dft", "known_error": "In our tests on 74 crystals, 83 quadrupole couplings of various elements lay typically 10% from the measured ones, and within 25% four times in five, though small ones can be far off."}, "notes": ["The gradients are for atoms at rest. Vzz is the tensor's principal value of largest size. A coupling is the size of eQVzz/h, for the isotope's tabulated quadrupole moment Q (Stone, IAEA, INDC(NDS)-0833, 2021). A site's number counts its element's sites in the structure's order.", "Spin–orbit coupling is left out, which can move the gradients at and beside Sb. In our tests it moved some heavy elements' by next to nothing, and Bi's in Bi₂Se₃ by over half.", "The remaining notes are on the crystal's structure and ground state.", "With spin–orbit coupling a gap in r²SCAN is usually too narrow, so it needn't be nearer the real one than the gap without."], "caution": "Some of these results are doubtful; see the notes after them.", "structure": {"cell": {"a": 11.455}, "sites": [["Ga", "16e", 0.1295, 0.1295, 0.1295], ["Ga", "16e", 0.6247, 0.6247, 0.6247], ["Sb", "4a", 0, 0, 0], ["As", "4b", 0.5, 0.5, 0.5], ["As", "24g", 0.0001, 0.25, 0.25]], "relaxed_in": "r²SCAN", "starting_structure": "an ordered model of a disordered alloy, made by putting other elements into a structure from the Materials Project or the Crystallography Open Database and relaxing it with the learned potential PET-OMat"}, "values": {"sites": {"Ga1": {"Vzz_1e21_V_per_m2": -0.8, "asymmetry": 0.0, "isotope": "69Ga", "quadrupole_coupling_size_MHz": 3.33, "highest_NQR_line_MHz": 1.66}, "Ga2": {"Vzz_1e21_V_per_m2": -0.182, "asymmetry": 0.0, "isotope": "69Ga", "quadrupole_coupling_size_MHz": 0.753, "highest_NQR_line_MHz": 0.376}, "Sb": {"Vzz_1e21_V_per_m2": 0.0}, "As1": {"Vzz_1e21_V_per_m2": 0.0}, "As2": {"Vzz_1e21_V_per_m2": -2.38, "asymmetry": 0.11, "Vzz_axis": "along ⟨110⟩", "isotope": "75As", "quadrupole_coupling_size_MHz": 17.9, "highest_NQR_line_MHz": 8.98}}}, "ground_state": {"method": "r²SCAN", "program": "dft", "energy_above_hull_meV_per_atom": 18, "magnetic_order": "none"}, "notes_on_the_results": {"notes": ["By Löwdin's projections, As2's p orbital along the axis of Vzz holds 1.22 electrons, and the two across it 1.20 each on average. These counts move charge from anions to cations, so they compare only between sites with like neighbours, and to about 0.03 electron. In our tests an imbalance of under 0.2 electron followed the gradient poorly.", "The remaining notes are on the crystal's structure and ground state.", "Without spin–orbit coupling, a narrow gap in r²SCAN of a compound of Sb, Te, Hg or Tl can be too wide as well as too narrow."]}, "run_times": {"this_property": ["r²SCAN single point with electric field gradients (16 atoms, 5×5×5 k-mesh): 23 s on 4 vCPUs (Intel Xeon).", "r²SCAN single point (16 atoms, 5×5×5 k-mesh): 24 s on 4 vCPUs (AMD EPYC).", "Together these used 3.1 vCPU-minutes."]}}